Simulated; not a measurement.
{"reaction": "Ti(NMe2)(OMe)3 → TiH(OMe)3 + MeN=CH2", "what": "β-Hydride elimination from NMe2 in (dimethylamido)trimethoxotitanium, in the gas", "ligands": {"NMe2": "dimethylamido", "OMe": "methoxo"}, "about": "Each species is calculated as one uncharged molecule in vacuum, in its lowest form found, whatever its form in a real solid, liquid or vapour. Molecules are chosen to fill series, and some have never been made.", "series": ["β-Hydride elimination from NMe2 in M(NMe2)(OMe)3, in the gas", "β-Hydride elimination from X in Ti(OMe)3X, in the gas", "β-Hydride elimination from NMe2 in Ti(NMe2)Z3, in the gas"], "method": {"program": "The DFT code, in Gaussian basis sets, with all electrons and scalar relativity (X2C).", "structures": "Shapes, conformers and spins were searched with the learned potential OrbMol-v2. The lowest few of each spin were then relaxed in PBE0-D3(BJ), which also gave the harmonic vibrations. That used x2c-TZVPPall on C and H, and the energies' basis on other atoms.", "energies": "Single points on those structures, each with a search for lower electronic states, in x2c-TZVPPall (quadruple zeta from K on) with added diffuse functions, and with no counterpoise correction. Open shells are unrestricted, and so is a singlet where that lowers it. Each species has the spin that is lowest in ωB97M-V, which is the main method. ωB97M(2) is a double hybrid.", "CCSD(T)": "On restricted Hartree–Fock orbitals, in x2c-TZVPPall, plus MP2's change on going to x2c-QZVPPall with added diffuse functions. Hf to Hg instead have cc-pwCVTZ-PP and cc-pwCVQZ-PP, with core potentials. The valence is correlated, with any shells just under it, and the rest is frozen. It isn't extrapolated to a complete basis.", "thermal_terms": "An ideal gas at 1 bar, of rigid rotors with PBE0-D3(BJ)'s unscaled harmonic vibrations. The entropy of modes under about 100 cm⁻¹ is damped by Grimme's formula. Only one conformer counts, so entropies and free energies of floppy molecules are rough. All the methods share these terms, and the spin–orbit shift.", "charges_and_bond_orders": "Intrinsic charges and spin populations come from the DFT code's own form of intrinsic atomic orbitals, and bond orders are Wiberg–Mayer indices in similar orbitals.", "spin_orbit_coupling": "Only degenerate radicals' first-order lowering is counted, from their PBE0 orbitals, or for a free atom from the DFT code's built-in PBE atom."}, "check_against_measurements": "This kind of step is unchecked, as the check had no such case. On 16 measured enthalpies of reductive elimination (of H2, CH4, SiH4 or a halogen, mostly from groups 13 and 14), ωB97M-V is off by a mean of 11 kJ/mol (3.7%), and passes the marks that were set beforehand.", "check_of_the_search": "Of 139 random reactions that were searched again, with 2.5 times the effort and other random starts, 0 of 263 species and 2 of 32 saddles came out over 4 kJ/mol lower. The largest fall in a barrier was 41 kJ/mol (13%). The reaction enthalpies moved by a mean of 0.1 kJ/mol (0.04%). That leaves out 1 whose repeat hadn't ended.", "products_less_reactants": {"enthalpy_at_298_K_kJ_per_mol": {"ωB97M-V": 178.1, "PBE0-D3(BJ)": 197.0, "r²SCAN-D4": 197.4, "ωB97M(2)": 186.7, "CCSD(T)": 186.8}, "agreement": "The 5 values agree on its sign. They span 19 kJ/mol, or 11% of ωB97M-V's.", "its_parts_kJ_per_mol": {"ωB97M-V electronic energy": 195.2, "spin–orbit shift": 0.0, "PBE0-D3(BJ) zero-point energy": -17.0, "heating to 298 K": -0.2}, "PBE0-D3(BJ)_entropy_at_298_K_J_per_mol_K": 162, "ωB97M-V_Gibbs_energy_at_1_bar_kJ_per_mol": {"298 K": 130, "500 K": 95, "700 K": 60}, "D3(BJ)_dispersion's_part_of_PBE0's_value_kJ_per_mol": 15.3}, "barrier": {"path": "One step, in the reactant's spin, in which a hydrogen moves from the ligand's β carbon to the centre, through a four-membered ring. No other mechanism was searched, and one may be faster.", "search": "It's the lowest found in 40 tries with the learned potential OrbMol-v2, refined in PBE0-D3(BJ). It was followed downhill to both sides in PBE0-D3(BJ) too.", "check_against_measurements": "This reaction counts as unchecked, as the check had too few cases like it. A check on 9 measured activation energies (of β-hydride elimination from alkyls of B, Al and Ga, and of the decay of SiH4, Si2H6 and GeH4) missed its marks, as only 5 gave a saddle in PBE0. With ωB97M-V added for such saddles, 9 of the same cases give one, and ωB97M-V is off by a mean of 10 kJ/mol (6.3%), and most on Si2H6, whose saddle lies under its products. Its changes between like molecules are 83% off, and too few are clear for a verdict.", "from_the_separate_reactants_to_the_saddle_without_tunnelling": {"enthalpy_at_298_K_kJ_per_mol": {"ωB97M-V": 184.6, "PBE0-D3(BJ)": 194.9, "r²SCAN-D4": 186.5, "ωB97M(2)": 188.5, "CCSD(T)": 187.1}, "agreement": "The 5 values agree on its sign. They span 10 kJ/mol, or 6% of ωB97M-V's.", "its_parts_kJ_per_mol": {"ωB97M-V electronic energy": 199.2, "spin–orbit shift": 0.0, "PBE0-D3(BJ) zero-point energy": -11.5, "heating to 298 K": -3.1}, "PBE0-D3(BJ)_entropy_at_298_K_J_per_mol_K": -20, "ωB97M-V_Gibbs_energy_at_1_bar_kJ_per_mol": {"298 K": 190, "500 K": 192, "700 K": 193}, "D3(BJ)_dispersion's_part_of_PBE0's_value_kJ_per_mol": -2.4}, "saddle_in_PBE0-D3(BJ)": {"imaginary_wavenumber_cm⁻¹": 157, "breaking": [{"bond": "C–H", "length_Å": 1.988, "order": 0.17}, {"bond": "Ti–N", "length_Å": 2.35, "order": 0.27}], "forming": [{"bond": "Ti–H", "length_Å": 1.76, "order": 0.63}], "moving_hydrogen's_intrinsic_charge_e": -0.28, "centre's_intrinsic_charge_e": 1.37, "atoms_Å": "Ti 0.000 0.000 0.000; C 2.225 -0.228 1.277; N 2.196 0.726 0.419; C 3.167 0.687 -0.651; H 0.786 -1.441 0.636; H 1.612 -0.158 2.171; H 2.967 -1.031 1.249; H 2.655 0.745 -1.610; H 3.792 -0.215 -0.624; H 3.814 1.563 -0.562; C -2.239 -2.136 -0.235; O -1.453 -0.996 -0.225; H -1.650 -3.015 0.043; H -3.067 -2.033 0.475; H -2.661 -2.302 -1.232; C -0.258 2.507 1.656; O -0.512 1.203 1.243; H -0.376 2.580 2.742; H 0.760 2.814 1.394; H -0.966 3.204 1.193; C -0.257 0.304 -2.940; O 0.393 0.437 -1.713; H -0.517 1.288 -3.341; H -1.176 -0.286 -2.844; H 0.400 -0.194 -3.661"}}, "rates": {"method": "Transition-state theory for this one path, with no tunnelling or recrossing. It's capped where the step or its reverse would outrun the collisions of hard spheres 5 Å across. It's the forward rate alone, in the high-pressure limit, so a small molecule at a reactor's pressure can be far slower, and a surface far faster. The rates aren't checked against measurements, and an error of 10 kJ/mol changes one 8-fold at 300 °C. The methods share their entropies, whose error can be tenfold too, and isn't in the spread.", "200 °C": {"log10_of_the_rate_per_s": {"ωB97M-V": -8.2, "PBE0-D3(BJ)": -9.3, "r²SCAN-D4": -8.4, "ωB97M(2)": -8.6, "CCSD(T)": -8.5}, "spread_across_methods_in_powers_of_ten": 1.1, "in_ωB97M-V": {"set_by": "the saddle", "ΔH_kJ_per_mol": 184, "log10_of_the_prefactor_of_exp(−ΔH/RT)_per_s": 12.1}}, "300 °C": {"log10_of_the_rate_per_s": {"ωB97M-V": -4.5, "PBE0-D3(BJ)": -5.4, "r²SCAN-D4": -4.7, "ωB97M(2)": -4.8, "CCSD(T)": -4.7}, "spread_across_methods_in_powers_of_ten": 0.9, "in_ωB97M-V": {"set_by": "the saddle", "ΔH_kJ_per_mol": 184, "log10_of_the_prefactor_of_exp(−ΔH/RT)_per_s": 12.3}}, "400 °C": {"log10_of_the_rate_per_s": {"ωB97M-V": -1.9, "PBE0-D3(BJ)": -2.6, "r²SCAN-D4": -2.0, "ωB97M(2)": -2.2, "CCSD(T)": -2.0}, "spread_across_methods_in_powers_of_ten": 0.8, "in_ωB97M-V": {"set_by": "the saddle", "ΔH_kJ_per_mol": 184, "log10_of_the_prefactor_of_exp(−ΔH/RT)_per_s": 12.4}}}, "species": [{"species": "Ti(NMe2)(OMe)3", "name": "(dimethylamido)trimethoxotitanium", "formula": "C5H15NO3Ti", "spin": "singlet", "starts_relaxed": {"by the learned potential": 32, "by DFT, until clearly higher": 2}, "in_PBE0-D3(BJ)": {"bonds_to_the_centre": [{"ligand": "NMe2", "count": 1, "distances_Å": {"Ti–N": 1.885}, "bond_order": 1.0, "relaxed_force_constant_N_per_m": 331, "ligand's_intrinsic_charge_e": -0.29}, {"ligand": "OMe", "count": 3, "distances_Å": {"Ti–O": 1.799}, "bond_order": 0.94, "relaxed_force_constant_N_per_m": 345, "ligand's_intrinsic_charge_e": -0.39}], "angles_degrees": {"N–Ti–O": [108, 109], "O–Ti–O": [107, 109, 115]}, "centre's_charge_e": {"intrinsic": 1.46, "Bader": 2.26}, "dipole_moment_D": 0.68, "highest_filled_level_eV": -6.2, "orbital_gap_eV": 5.64, "zero_point_energy_kJ_per_mol": 541.6, "entropy_at_298_K_J_per_mol_K": 552, "strongest_harmonic_infrared_bands_[cm⁻¹,km/mol]": [[1170, 264], [1194, 810], [1226, 259], [2978, 236], [3001, 308]], "atoms_Å": "Ti 0.000 0.000 0.000; C 2.446 -1.560 -0.442; N 1.537 -0.967 0.506; C 1.925 -1.187 1.875; H 2.134 -1.340 -1.464; H 2.493 -2.652 -0.327; H 3.466 -1.173 -0.310; H 1.230 -0.696 2.558; H 2.929 -0.786 2.074; H 1.945 -2.258 2.122; C -1.823 -2.438 0.054; O -1.408 -1.118 -0.074; H -2.187 -2.819 -0.907; H -1.006 -3.084 0.393; H -2.641 -2.509 0.778; C -1.346 1.769 2.084; O -0.363 1.211 1.275; H -1.007 1.795 3.125; H -1.564 2.796 1.773; H -2.274 1.189 2.039; C -0.152 1.366 -2.760; O 0.287 0.687 -1.632; H -0.297 2.431 -2.547; H -1.099 0.954 -3.124; H 0.589 1.278 -3.562"}}, {"species": "TiH(OMe)3", "name": "hydridotrimethoxotitanium", "formula": "C3H10O3Ti", "spin": "singlet", "starts_relaxed": {"by the learned potential": 32, "by DFT, until clearly higher": 1}, "in_PBE0-D3(BJ)": {"bonds_to_the_centre": [{"ligand": "H", "count": 1, "distances_Å": {"Ti–H": 1.7}, "bond_order": 0.84, "relaxed_force_constant_N_per_m": 171, "ligand's_intrinsic_charge_e": -0.31}, {"ligand": "OMe", "count": 3, "distances_Å": {"Ti–O": 1.771}, "bond_order": 1.03, "relaxed_force_constant_N_per_m": 388, "ligand's_intrinsic_charge_e": -0.34}], "angles_degrees": {"H–Ti–O": [105], "O–Ti–O": [114]}, "centre's_charge_e": {"intrinsic": 1.35, "Bader": 2.19}, "dipole_moment_D": 2.7, "highest_filled_level_eV": -7.74, "orbital_gap_eV": 7.01, "zero_point_energy_kJ_per_mol": 345.5, "entropy_at_298_K_J_per_mol_K": 454, "strongest_harmonic_infrared_bands_[cm⁻¹,km/mol]": [[696, 357], [1208, 1349], [1744, 318], [3015, 270], [3088, 175]], "atoms_Å": "Ti 0.000 0.000 0.000; H -0.875 -1.439 -0.230; C 0.208 0.537 3.047; O -0.182 0.360 1.725; H 0.088 1.584 3.340; H 1.255 0.252 3.191; H -0.414 -0.078 3.703; C -1.522 2.304 -1.411; O -0.788 1.175 -1.065; H -0.889 3.020 -1.943; H -2.351 2.022 -2.066; H -1.933 2.793 -0.522; C 2.817 -0.372 -1.242; O 1.656 -0.406 -0.479; H 2.678 0.231 -2.144; H 3.640 0.053 -0.660; H 3.095 -1.387 -1.541"}}, {"species": "MeN=CH2", "name": "N-methylmethanimine", "formula": "C2H5N", "smiles": "C=NC", "spin": "singlet"}], "run_times": ["search over shapes, conformers and spins, with the learned potential OrbMol-v2, 3 runs (8 to 25 atoms): 23 to 188 s each on 4 vCPUs (AMD EPYC).", "PBE0-D3(BJ) relaxations and vibrations, in the DFT code, 2 runs (17 to 25 atoms): 99 to 521 s each on 8 vCPUs (AMD EPYC).", "single points in four functionals, with PBE0's charges and bond orders, in the DFT code, 3 runs (17 to 25 atoms): 61 to 239 s each on 8 vCPUs (AMD EPYC).", "PBE0-D3(BJ) relaxations and vibrations, in the DFT code (8 atoms): 34 s on 4 vCPUs (AMD EPYC).", "single points in four functionals, with PBE0's charges and bond orders, in the DFT code (8 atoms): 23 s on 4 vCPUs (AMD EPYC).", "CCSD(T) in a triple-zeta basis, and MP2 in a quadruple-zeta one, in the DFT code, 2 runs (25 atoms): 29 to 34 s each on one H200.", "CCSD(T) in a triple-zeta basis, and MP2 in a quadruple-zeta one, in the DFT code (17 atoms): 211 s on 16 vCPUs (AMD EPYC).", "CCSD(T) in a triple-zeta basis, and MP2 in a quadruple-zeta one, in the DFT code (8 atoms): 6 s on 8 vCPUs (AMD EPYC).", "search for the saddle point, with the learned potential OrbMol-v2 (25 atoms): 602 s on 4 vCPUs (AMD EPYC).", "PBE0-D3(BJ) saddle search and vibrations, in the DFT code (25 atoms): 984 s on 8 vCPUs (AMD EPYC)."]}